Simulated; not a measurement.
{"formula": "FePdSb4", "space_group": "P2/m", "property": "Mössbauer parameters", "of": {"nucleus": "121Sb"}, "method": {"name": "r²SCAN", "program": "dft", "known_error": "In our tests its isomer shifts missed 16 measured ones by 0.5 mm/s on average, and its quadrupole couplings missed 83 measured ones of various elements, three of them Sb's, by 10% in the median."}, "notes": ["The parameters are for atoms at rest. Velocities are for the γ ray of 37.13 keV. The coupling is eQVzz, for the ground level's tabulated quadrupole moment Q of −543 mb (Stone, IAEA, INDC(NDS)-0833, 2021). A site's number counts its element's sites in the structure's order.", "The hyperfine field rests on the calculated magnetic order, leaves out its orbital and dipolar parts, and isn't given as a value. At Sb in Pd₂MnSb it was 15% too large (Phys. Rev. C 13, OSTI 7362589).", "The isomer shift is against InSb, from the density at the nucleus by a straight line that is fitted to the measured shifts of 16 sites. In our tests that line put InSb itself at +0.47 mm/s, and not at zero. How well it ranks similar crystals hasn't been tested.", "Spin–orbit coupling is left out, which can move the gradients at and beside Sb. In our tests it moved some heavy elements' by next to nothing, and Bi's in Bi₂Se₃ by over half.", "The gradients are those of the magnetic state, whose order, uneven filling of the orbitals or slight distortion can give a site a gradient or an asymmetry that the structure's symmetry forbids.", "The remaining notes are on the crystal's structure and ground state.", "r²SCAN puts the magnetic metals Cr, Fe and Co too low in energy beside many of their compounds, so one that has been made can seem unstable, most of all where that element is among its competing phases.", "r²SCAN can give a metal moments that are too large, or that the real one lacks, and can choose the wrong order."], "structure": {"cell": {"a": 5.642, "b": 3.571, "c": 6.568, "beta": 89.73}, "sites": [["Fe", "1a", 0, 0, 0], ["Pd", "1h", 0.5, 0.5, 0.5], ["Sb", "2m", 0.1854, 0, 0.6484], ["Sb", "2n", 0.294, 0.5, 0.1304]], "relaxed_in": "r²SCAN", "starting_structure": "a calculated one, made by putting other elements into a structure from the Materials Project or the Crystallography Open Database and relaxing it with the learned potential PET-OMat"}, "values": {"sites": {"Sb1": {"isomer_shift_mm_per_s": -0.78, "quadrupole_coupling_mm_per_s": 8.76, "Vzz_1e21_V_per_m2": -20.0, "asymmetry": 0.5, "Vzz_axis": "towards a neighbouring Fe", "contact_hyperfine_field_T": null}, "Sb2": {"isomer_shift_mm_per_s": -0.53, "quadrupole_coupling_mm_per_s": 5.49, "Vzz_1e21_V_per_m2": -12.5, "asymmetry": 0.7, "Vzz_axis": "at 45° to its shortest bond (to Fe)", "contact_hyperfine_field_T": null}}, "mean_isomer_shift_mm_per_s": -0.66}, "ground_state": {"method": "r²SCAN", "program": "dft", "energy_above_hull_meV_per_atom": 35, "magnetic_order": "antiferromagnetic"}, "notes_on_the_results": {"notes": ["At Sb1 the calculation gives a contact hyperfine field of size 2.9 T.", "At Sb2 the calculation gives a contact hyperfine field of size 2.1 T.", "By Löwdin's projections, Sb1's valence shell holds 1.71 s and 3.29 p electrons, of which the p orbital along the axis of Vzz holds 1.21 electrons, and the two across it 1.04 each on average; Sb2's valence shell holds 1.71 s and 3.36 p electrons, of which the p orbital along the axis of Vzz holds 1.21 electrons, and the two across it 1.08 each on average. These counts move charge from anions to cations, so they compare only between sites with like neighbours, and to about 0.03 electron. In our tests an imbalance of under 0.2 electron followed the gradient poorly. In a few test crystals an s electron was worth about −19 mm/s of shift, and a p electron +1."]}, "run_times": {"this_property": ["r²SCAN single point with electric field gradients, 2 runs (12 atoms, spin-polarised): 27 s (330 k-points) and 2.3 min (720 k-points) on 16 vCPUs.", "r²SCAN single point (12 atoms, 330 k-points, spin-polarised): 36 s on 16 vCPUs (AMD EPYC).", "Together these used 54 vCPU-minutes."]}}